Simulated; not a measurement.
{"formula": "Hg2UF6", "space_group": "P-31m", "property": "orbital make-up of the electronic states", "method": {"name": "r²SCAN+rVV10, with Löwdin's projections of the states", "program": "our DFT code", "known_error": "In our tests on 61 crystals, our DFT code and VASP agreed within 0.05 eV on a centre and 1 point on a share nine times in ten, but another choice of orbitals often changes a share by 10 to 60% of itself, and typically moves a centre by 0.1 eV, or by 0.3 for an early metal's d and 0.7 for a metal's p."}, "notes": ["Our DFT code projects the states on free atoms' orbitals, made orthogonal by Löwdin's method, and our own script averages over energy, so counts and shares are approximate.", "A shell's centre is the mean energy of the middle 80% of its filled states, over all its element's atoms, and its marks are the means around their 10% and 90% points. Its count includes its share of the bonds, so a formally empty shell has one too.", "What a shell has below the lowest energy that is counted, as in the 2s bands of N, O and F, is left out, so its count can be short.", "Energies are from the Fermi level, and states are counted down to −12 eV, or −17 for Hg 5d. A shell may have gaps between its marks, so its centre is a mean and needn't be a level. Weight in a distant band can pull a mark far out, and the centre too.", "In reality the 5f states of U are much changed by spin–orbit coupling and by correlation, which are left out, so their figures are only a rough guide.", "Densities of states are of both spins, and are converged to about 5%, except beside narrow peaks and in dips. Those at the Fermi level are averaged over about 0.1 eV, so beside a steep edge they take in its tail.", "The rest of the states lies in shells that aren't named, such as most elements' outer s, or in no orbital, as between the atoms. Most metals' empty p shells aren't projected on, so their neighbours' counts and shares take in part of that weight.", "The d shell of U is wide enough to take in part of the neighbours' states, so its weight in the filled states and at the Fermi level can be too high.", "These states are calculated without spin–orbit coupling, which would split Hg 5d.", "The remaining notes are on the crystal's structure and ground state.", "A partly filled 5f shell has several states in r²SCAN, and a calculation can end in one that is up to 0.1 eV per atom above the lowest, with another gap and another ranking of the magnetic orders. In our tests against measurement, r²SCAN bound uranium's fluorides and chlorides too strongly, by 0.06 to 0.24 eV per atom, and most at its highest valences.", "The ground state's moments on uranium are the spins alone, without the orbital moments that spin–orbit coupling brings. The real moments on uranium, and their order, may be quite different, or they may vanish.", "r²SCAN+rVV10 can give a metal moments that are too large, or that the real one lacks, and can choose the wrong order."], "caution": "The crystal's structure or ground state is in some doubt; see the notes after the results.", "structure": {"cell": {"a": 4.944, "c": 7.28}, "sites": [["Hg", "2c", "1/3", "2/3", 0], ["U", "1b", 0, 0, 0.5], ["F", "6k", 0.334, 0, 0.3266]], "relaxed_in": "r²SCAN+rVV10", "starting_structure": "a calculated one from the Alexandria database"}, "values": {"filled_shells": {"Hg 5d": {"electrons_per_atom": 10.0, "centre_eV": -5.9, "lower_mark_eV": -6.8, "upper_mark_eV": -4.8}, "U 6d": {"electrons_per_atom": 1.3, "centre_eV": -5.36, "lower_mark_eV": -6.2, "upper_mark_eV": -4.4}, "U 5f": {"electrons_per_atom": 2.4, "centre_eV": -2.59, "lower_mark_eV": -5.1, "upper_mark_eV": -0.1}, "F 2p": {"electrons_per_atom": 5.4, "centre_eV": -4.42, "lower_mark_eV": -5.9, "upper_mark_eV": -3.3}}, "states_at_the_fermi_level_per_eV_per_atom": 0.28, "mean_states_per_eV_per_atom_in_ranges_from_the_fermi_level": {"−1.5 to 0 eV": 0.15, "−0.3 to 0 eV": 0.43, "0 to 0.3 eV": 0.071, "0 to 1.5 eV": 0.049}, "shares_at_the_fermi_level_percent": {"U 5f": 79, "F 2p": 2, "Hg 5d": 1, "the rest": 18}, "states_at_the_fermi_level_per_eV_per_atom_of_its_element": {"Hg 5d": 0.008, "U 6d": 0.005, "U 5f": 1.99, "F 2p": 0.008}}, "ground_state": {"method": "r²SCAN+rVV10", "program": "our DFT code", "energy_above_hull_meV_per_atom": 30, "magnetic_order": "ferromagnetic", "kind_of_order_is_decided_in_this_method": false}, "notes_on_the_results": {"notes": ["Within 1.5 eV of the Fermi level the density of states, per eV and atom and averaged over about 0.1 eV, is highest (0.62) at −0.10 eV. It stays above half of that from −0.18 to −0.03 eV. Within 1.5 eV of the Fermi level it is lowest (0.012) at −1.30 eV.", "The remaining notes are on the crystal's structure and ground state.", "The magnetic order is undecided, since the lowest states are too close to rank with confidence.", "r²SCAN puts the filled 5f levels of uranium too high and the empty ones too low, which can close a gap, and then makes its magnetic order unreliable. Such salts are usually insulators, so the real crystal may well have a gap."]}, "run_times": {"this_property": ["Our DFT code, r²SCAN+rVV10 single point with density of states (9 atoms, 320 k-points, 2,025-point k-mesh for the density of states, spin-polarised): 39 s on 16 vCPUs (Intel Xeon)."]}}